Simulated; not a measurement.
{"formula": "SrY2O4", "space_group": "Fd-3m", "property": "point defect", "of": {"defect": "interstitial O"}, "method": {"name": "r²SCAN supercell at one k-point, searched from several starting structures in PBEsol, relaxed in VASP, given its energies by single points in our DFT code, corrected for its size, and set against HSE06's band edges", "program": "VASP 6.6.1 for the supercells' structures, with our DFT code for their energies, our DFT code for the band edges and the permittivity, and pydefect 0.10.1 for the correction", "known_error": "This sort of defect wasn't checked systematically, but donors' levels deeper than 0.1 eV were 0.4 eV from measured ones on average, and anion vacancies' 0.6 eV, and localised holes were up to 0.8 eV too deep; formation energies were 0.5 eV off for Schottky and Frenkel pairs, nearly all in halides, and a like calculation of neutral oxygen vacancies was 0.8 eV off. All those tests but the oxygen vacancies' had VASP's energies for the supercells, and not our DFT code's. The cells weren't relaxed again in our DFT code, which would usually change the energies only slightly. A capture's relaxation and emission peak are more sensitive to that."}, "notes": ["The remaining notes are on the crystal's structure and ground state.", "The gap in r²SCAN is typically 20 to 30% too narrow, by our tests."], "caution": "Some of these results are doubtful; see the notes after them.", "structure": {"origin_choice": 2, "cell": {"a": 9.78}, "sites": [["Sr", "8a", 0.125, 0.125, 0.125], ["Y", "16d", 0.5, 0.5, 0.5], ["O", "32e", 0.2669, 0.2669, 0.2669]], "relaxed_in": "r²SCAN", "starting_structure": "a calculated one from the Open Quantum Materials Database"}, "values": {"host_band_gap_eV": 5.28, "stable_charges": [1, 0, -1, -2], "transition_levels": [{"charges": "+1/0", "above_valence_band_eV": 0.75, "below_conduction_band_eV": 4.52}, {"charges": "0/-1", "above_valence_band_eV": null, "below_conduction_band_eV": null}, {"charges": "-1/-2", "above_valence_band_eV": 2.91, "below_conduction_band_eV": 2.36, "kind": "hole localised at the defect"}], "formation_energy_with_fermi_level_at_valence_band_top_eV": {"+1": 0.77, "0": 1.52, "-1": 3.93, "-2": 6.84}, "formation_energy_with_fermi_level_in_mid_gap_eV": 1.29, "growth_for_these_energies": {"favours_the_defect": "most", "chemical_potentials_from_elements_at_0_K_eV": {"O": -1.1}, "in_equilibrium_with": ["the phases into which the crystal would decompose, in its place", "O₂ gas at 1000 K and 1 bar"]}, "opposite_growth": {"chemical_potentials_from_elements_at_0_K_eV": {"O": -5.95}, "in_equilibrium_with": ["the phases into which the crystal would decompose, in its place", "elemental Sr", "solid SrO from the Materials Project"], "adds_to_formation_energy_eV": 4.85}, "unpaired_electrons": {"+1": 1, "0": 0, "-1": 1, "-2": 0}, "capture_of_a_carrier": {"charge_before": -1, "captures": "electron", "zero_phonon_line_eV": 2.36, "relaxation_energy_eV": 1.54, "mean_phonon_energy_meV": 56, "huang_rhys_factor": 27.7, "classical_barrier_to_nonradiative_capture_eV": 0.11, "emission_peak_if_radiative_eV": 0.82, "emission_width_at_300_K_eV": 0.78}}, "ground_state": {"method": "r²SCAN", "program": "our DFT code", "energy_above_hull_meV_per_atom": 26, "magnetic_order": "none"}, "notes_on_the_results": {"notes": ["Charges from +2 to −2 were calculated, in a supercell of 56 atoms whose images lie 9.8 Å apart. There, at one mean-value k-point, away from Γ, VASP relaxed 16 defect structures with PBEsol, and then, with r²SCAN, the best at each charge that the defect held. A relaxation stops, often at its first step in the second functional, once it is predicted to gain under 4 meV more in the first or 8 meV in the second, and that gain is counted. One that runs out of steps may have up to 50 meV left. The size correction (after Kumagai and Oba) uses a static permittivity of 13.0.", "Aligned by the mean electrostatic potential, HSE06's valence-band top lies 0.72 eV below r²SCAN's, and its conduction-band bottom 0.19 eV above r²SCAN's, whose gap is 4.36 eV with the supercell's settings. Unless it is said below, a deep level stays put while those edges move, so its depth changes by that edge's shift.", "The formation energies and levels are from single points in our DFT code with r²SCAN, at the same k-point, on the structures that VASP relaxed: the perfect cell's and the defect's at charges of +2, +1, 0, −1 and −2, and also as the trapped hole distorts it. The elements' energies are our DFT code's too, as the chemical potentials are. The structures, the spins, the orbitals that decide which states count and the relaxation that follows a capture are VASP's. So are r²SCAN's own gap and band edges above, and the energy by which the perfect crystal traps a carrier, which therefore compares only roughly with the energies here.", "The level (0/−1) isn't settled, since if the localised hole comes out too deep, it comes out too near the valence band. The crossing (0/−2) doesn't depend on that, and lies 2.66 eV above the valence-band top. At the level (−1/−2) the hole is localised on a pair of O that were 2.59 Å apart. Its energy is taken from the orbital that it empties, in the distorted cell with that orbital filled, since r²SCAN would spread it out, and moves with the valence-band top from r²SCAN to HSE06.", "At a charge of −2, it has 2 Y at 2.12 to 2.22 Å and 2 Sr at 2.40 to 2.46 Å, and one O atom has moved 1.4 Å away from it. At a charge of 0, it has 1 O at 1.52 Å, and one O atom has moved 0.9 Å away from it. At a charge of +1, with one unpaired electron and 69% of the atoms' spin on three O, it has 1 O at 1.43 Å. At a charge of −1 the defect has the localised hole. It is shared by two O, which close from 2.59 to 2.22 Å and hold 41% of its orbital each.", "These energies put the crystal 16 meV per atom above its competing phases of other formulas, which is within the functional's error, so it is taken as level with them, which narrows the chemical potentials' range or fixes them. From its element at 0 K, whatever else that would form, it costs 1.10 eV less.", "At a charge of −1 the defect can capture an electron from the conduction-band bottom, which frees 2.36 eV. The atoms then move, by 3.0 amu^½ Å in mass-weighted distance, and give 1.54 eV to phonons, so the emission peaks at 0.82 eV. Of that relaxation, 0.42 eV is the correction for the cell's size, mostly for the ions' polarisation beyond it. The motion and its forces are only those within the cell. By the forces that set off that motion, the phonons' mean energy is 56 meV, and so the Huang–Rhys factor is 28. That makes the band 0.69 eV wide at half its height in the cold, and 0.78 eV at 300 K. The two states' parabolas cross 0.11 eV up, which is the classical barrier to capture without light. Any error in HSE06's gap passes into these energies. Stiff modes rule the phonons' mean energy, so the Huang–Rhys factor is a lower bound. In our tests in GaN, this method's emission peaks were 0.15 to 0.9 eV too low.", "By this method a hole also traps itself in the perfect crystal, by 0.41 eV, so no more than the rest of its depth binds it to the defect.", "These numbers aren't settled, and are only for information. Counted from the valence-band top, the runs put the level (0/−1) at 2.41 eV.", "O₂ is taken as no richer than at 1000 K and 1 bar, and all else is at 0 K. With the Fermi level less than 1.86 eV below the conduction-band bottom its energy is below zero, so it would form until it had pushed the Fermi level back.", "The charge −1 is stable by only 0.25 eV, which is within this method's error, so it may not be stable at all. Each charge's spin was chosen at a k-point that splits degenerate levels, and in PBEsol unless another came close there, so a higher one may be the true one. Only its likeliest places were calculated, so a lower one may have been missed. Only the nearest neighbours are listed, so longer bonds may be left out. HSE06 often makes so wide a gap too narrow, by a few tenths of an eV or, in the widest, by over 2 eV, so levels may lie further from one edge or both than is given, and one just inside the true gap may be missed. The edges' error also passes into the formation energies of charged states, and of those with a shallow or localised carrier.", "The remaining notes are on the crystal's structure and ground state.", "The crystal lies 26 meV per atom above another structure of this formula, a measured one (COD 2002282) in space group Pnma."]}, "run_times": {"this_property": ["Our DFT code, r²SCAN single point (14 atoms, 4×4×4 k-mesh): 7 s on 4 vCPUs (AMD EPYC).", "Our DFT code, HSE06 single point with band energies (14 atoms, 3×3×3 k-mesh, bands at 1 k-point): 18 s on 16 vCPUs (AMD EPYC).", "Our DFT code, r²SCAN single point with band energies (14 atoms, 5×5×5 k-mesh, bands at 4 k-points): 9 s on 4 vCPUs (AMD EPYC).", "Our DFT code, r²SCAN DFPT Γ-point phonons, permittivity and Born charges with their ground state (14 atoms, 4×4×4 k-mesh, further k-points of its own for the field's response): 29 s on 16 vCPUs (AMD EPYC).", "pydefect, finite-size charge corrections, 23 runs: 2 to 3 s each on 4 vCPUs, summing to 50 s.", "Our DFT code, r²SCAN single point, 7 runs (1 k-point): from 19 s (57 atoms, charged cell) to 36 s (56 atoms) on 4 vCPUs (Intel Xeon), summing to 3.3 min.", "Our DFT code, r²SCAN single point with band energies (14 atoms, 5×5×5 k-mesh, bands at 14 k-points): 10 s on 4 vCPUs (Intel Xeon).", "Its runs, timed or not, include those on the perfect crystal, and any on an element, but not those behind its hull of competing phases."]}}